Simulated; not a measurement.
{"formula": "SrLa2", "space_group": "P-3m1", "property": "optical response and colour of a metal", "method": {"name": "r²SCAN", "program": "dft", "known_error": "In our tests on 21 metals, its reflectance near 633 nm missed the measured one by 4 percentage points in the median, but by 19 to 28 in copper, TiN and AuAl₂, and in an earlier test by 38 in VN."}, "notes": ["The spectrum is that of independent particles, without local fields or spin–orbit coupling. The free electrons' damping isn't calculated, but taken as 0.1 eV. The transitions between bands are smeared by 0.1 eV, and their lifetimes, which would smooth peaks and dips, are left out.", "A reflectance is a flat surface's at normal incidence, and the colour is that of its mirror reflection in daylight. They and ε are means over polarisations. The film is free-standing and has that mean ε, and the sunlight is AM1.5G. The sphere is far smaller than the wavelength, and a value for a range is a mean over photon energy.", "These are the figures of the magnetic order that is given, and can change much with that order. The plasma energy and colour can be far off if the moments are false. r²SCAN misplaces the f levels of La, so the transitions from or to them are unreliable.", "The lowest plasmon is taken as the first energy at which ε₁ rises through zero with an ε₂ under 2, or under 5 if that zero is sharp. The strongest peak of energy loss can lie far higher.", "The remaining notes are on the crystal's structure and ground state.", "r²SCAN can give a metal moments that are too large, or that the real one lacks, and can choose the wrong order."], "structure": {"cell": {"a": 3.934, "c": 9.934}, "sites": [["Sr", "1a", 0, 0, 0], ["La", "2d", "1/3", "2/3", 0.3524]], "relaxed_in": "r²SCAN", "starting_structure": "a calculated one from the Alexandria database"}, "values": {"unscreened_plasma_energy_of_free_electrons_eV": 1.77, "least_unscreened_plasma_energy_over_polarisations_eV": 1.67, "polarisation_of_plasmon_and_onset": "along c", "lowest_plasmon_eV": 6.02, "interband_onset_eV": null, "reflectance_percent": {"450 nm": 60, "550 nm": 62, "633 nm": 63, "650 nm": 63}, "permittivity_at_633_nm": {"ε1": -9.0, "ε2": 18}, "interband_ε2": {"0.5 eV": 52, "0.75 eV": 41, "1 eV": 37, "1.25 eV": 32, "1.5 eV": 29, "2 eV": 17, "3 eV": 6.5, "5 eV": 1.8}, "plasmonic_quality_−ε1/ε2_at_633_nm": 0.5, "colour_CIELAB": {"L*": 83, "a*": 1, "b*": 2, "C*": 2}, "sunlight_absorbed_by_an_opaque_piece_percent": 38, "daylight_through_a_10_nm_film_percent": 29, "width_of_hyperbolic_range_eV": 0.0, "absorption_of_a_small_sphere_in_water_um2_per_um3": {"400 to 700 nm": 23, "700 to 1350 nm": 4.8}, "mean_interband_ε2_from_800_to_2500_nm": 36}, "ground_state": {"method": "r²SCAN", "program": "dft", "energy_above_hull_meV_per_atom": 68, "magnetic_order": "antiferromagnetic"}, "notes_on_the_results": {"notes": ["The free electrons' plasma energy is 1.77 eV (1.7 across c and 2.0 along c). The plasmon is given for light polarised along c, where the crystal conducts best. That polarisation's ε₁ first rises through zero at 0.14 eV, but with an ε₂ of 200 that is too damped to count as a plasmon. The lowest zero that is sharp, or has little loss, is the plasmon at 6.02 eV. By axis, the lowest plasmons are: 6.68 eV (a zero at 0.20 eV is too damped) across c and 6.02 eV (a zero at 0.14 eV is too damped) along c.", "Up to 8 eV, the mean ε₂ of the transitions between bands has local peaks of 2.2 at 5.4 eV and 2.4 at 7.0 eV. For light polarised along c, the ε₂ of the transitions between bands is already over 1 at 0.3 eV, the lowest energy that is looked at, so no onset is given. A clear window, in which it stays under 1 just above the plasmon, is looked for only where the plasmon lies under 5 eV.", "Between 0.5 and 5 eV, a small sphere of it in water absorbs with its most prominent peak at 4.56 eV, where its cross-section for each volume is 184 μm² per μm³ and ε is −2.6 + 2.0i. The sphere's plasmon needs ε₁ near −3.5 and a small ε₂.", "From 0.33 eV to 0.81 eV, ε₁ is negative for one polarisation and positive for another, and that is the widest of several such stretches. But to count as hyperbolic it has to be larger in size than ε₂ in both, and no such range is 0.05 eV wide. Within that stretch it comes nearest at 0.48 eV, where ε is 24 + 52i across c and −16 + 65i along c."]}, "run_times": {"this_property": ["r²SCAN single point with independent-particle optics (6 atoms, 441 k-points, 161 bands, k·p interpolation between the k-points, spin-polarised): 4.8 min on 4 vCPUs (Intel Xeon)."]}}